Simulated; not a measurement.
{"formula": "RuO2F2", "space_group": "P4_12_12", "property": "relaxed structure and formation energy", "method": {"name": "r²SCAN", "program": "dft", "known_error": "On oxides and halides in our tests, it missed measured formation enthalpies by 0.07 eV per atom and volumes by 1% on average. Its competing phases and elements may have used any of our builds. Put on one zero, their energies agreed within 0.13 meV per atom in nine of ten, but about one magnetic run in fifty ended in another state."}, "notes": ["The hull is built from a list of measured and predicted phases of these elements, in the same method. Most of those were relaxed by a learned potential and then loosely by DFT, which in a few left the potential's cell as it was.", "In our tests the cohesive energies of 22 transition metals missed by 0.4 eV per atom on average, and a compound carries its elements' errors in proportion.", "The states at the Fermi level are averaged over about 0.1 eV.", "The formation energy is relative to hcp Ru, O₂ molecules and F₂ molecules.", "Our list of phases has no other structure of this formula, so none was compared.", "This is the lowest state found from ten collinear starts."], "caution": "Some of these results are doubtful; see the notes after them.", "values": {"formation_energy_eV_per_atom": -1.281, "energy_above_hull_meV_per_atom": 99, "cohesive_energy_eV_per_atom": 4.03, "band_gap_eV": 0.0, "states_at_fermi_level_per_eV_per_atom": 0.35, "unenhanced_sommerfeld_coefficient_mJ_per_K2_per_mol_of_atoms": 0.83, "density_g_per_cm3": 4.78, "volume_Å3_per_atom": 11.88, "magnetic_order": "none", "dimensions_of_bonding": 3, "is_polar": false, "nearest_neighbours_Å": {"Ru–O": 1.83, "Ru–F": 1.87}, "neighbours": {"Ru": "4 O (2 at 1.83 and 2 at 1.85 Å) and 2 F at 1.87 Å [RuO₄F₂ octahedron, angles 86 to 94°]", "O": "2 Ru at 1.83 and 1.85 Å (153° apart)", "F": "1 Ru at 1.87 Å"}, "shortest_distances_of_other_pairs_Å": {"Ru–Ru": 3.58}, "lowest_mixture_of_other_formulas": [{"formula": "RuOF3", "space_group": "P2_12_12_1", "share_of_atoms": 0.667, "formation_energy_eV_per_atom": -1.704, "structure_is_by_analogy": true}, {"formula": "Ru2O5", "space_group": "C2/c", "share_of_atoms": 0.233, "formation_energy_eV_per_atom": -1.031, "structure_is_from": "Alexandria"}, {"formula": "O2", "space_group": "C2/m", "share_of_atoms": 0.1, "formation_energy_eV_per_atom": -0.028, "structure_is_from": "the Materials Project"}], "energy_above_that_mixture_meV_per_atom": 99}, "structure": {"cell": {"a": 5.141, "c": 8.988}, "sites": [["Ru", "4a", 0.1456, 0.1456, 0], ["O", "8b", 0.0534, 0.6922, 0.3587], ["F", "8b", 0.0808, 0.8332, 0.8995]], "relaxed_in": "r²SCAN", "before_relaxation": {"source": "a calculated one from the Open Quantum Materials Database", "space_group": "P4_12_12", "cell": {"a": 5.012, "c": 8.971}, "sites": [["Ru", "4a", 0.126, 0.126, 0], ["O", "8b", 0.0693, 0.6877, 0.3626], ["F", "8b", 0.0582, 0.8056, 0.8937]]}}, "notes_on_the_results": {"notes": ["DFT reaches this structure both by itself and after a learned potential has taken the relaxation's first steps. No distortion of lower symmetry was looked for, except any that an order of spins or orbitals brings, so the crystal may be unstable against one.", "In a separate calculation of its elastic constants at 0 K, a strain lowered the structure's energy, so it came out mechanically unstable. These values are for it undistorted.", "Through its 4 O and 2 F, Ru shares corners with 4 Ru (Ru–O–Ru 153°)."]}, "run_times": {"relaxation_and_ground_state": ["The learned potential PET-MAD, first guess at the structure, which DFT may not use (20 atoms): 16 s on 4 vCPUs (AMD EPYC).", "r²SCAN single point, 7 runs (20 atoms): from 12 s (128 k-points, light settings) to 33 s (128 k-points, spin-polarised, light settings) on 4 vCPUs (AMD EPYC), summing to 3.0 min.", "r²SCAN single point, 11 runs: from 12 s (20 atoms, 384 k-points) to 2.3 min (40 atoms, 192 k-points, spin-polarised) on 16 vCPUs (AMD EPYC), summing to 8.3 min.", "r²SCAN relaxation (20 atoms, 150 k-points, 9 steps): 17 s on 16 vCPUs (AMD EPYC).", "r²SCAN relaxation (20 atoms, 64 k-points, 7 steps): 27 s on 4 vCPUs (AMD EPYC).", "r²SCAN single point with band energies (20 atoms, 192 k-points, bands at 108 k-points): 19 s on 16 vCPUs (AMD EPYC).", "Together these used 2.6 vCPU-hours."]}}